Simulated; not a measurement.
{"reaction": "Ti(OMe)3(OSiMe3) → Ti(OMe)3 + OSiMe3", "what": "Loss of OSiMe3 from trimethoxo(trimethylsiloxo)titanium as a radical, in the gas", "ligands": {"OMe": "methoxo", "OSiMe3": "trimethylsiloxo"}, "about": "Each species is calculated as one uncharged molecule in vacuum, in its lowest form found, whatever its form in a real solid, liquid or vapour. Molecules are chosen to fill series, and some have never been made.", "series": ["Loss of OSiMe3 from M(OMe)3(OSiMe3) as a radical, in the gas", "Loss of X from Ti(OMe)3X as a radical, in the gas", "Loss of OSiMe3 from Ti(OSiMe3)Z3 as a radical, in the gas"], "method": {"program": "Our DFT code, in Gaussian basis sets, with all electrons and scalar relativity (X2C).", "structures": "Shapes, conformers and spins were searched with the learned potential OrbMol-v2. The lowest few of each spin were then relaxed in PBE0-D3(BJ), which also gave the harmonic vibrations. That used x2c-TZVPPall on C and H, and the energies' basis on other atoms.", "energies": "Single points on those structures, each with a search for lower electronic states, in x2c-TZVPPall (quadruple zeta from K on) with added diffuse functions, and with no counterpoise correction. Open shells are unrestricted, and so is a singlet where that lowers it. Each species has the spin that is lowest in ωB97M-V, which is the main method. ωB97M(2) is a double hybrid. Its second-order term can fail badly for a partly filled d shell, above all in the first row.", "CCSD(T)": "On restricted Hartree–Fock orbitals, in x2c-TZVPPall, plus MP2's change on going to x2c-QZVPPall with added diffuse functions. Hf to Hg instead have cc-pwCVTZ-PP and cc-pwCVQZ-PP, with core potentials. The valence is correlated, with any shells just under it, and the rest is frozen. It isn't extrapolated to a complete basis.", "ωB97M-V in PySCF": "A repeat in a second code, PySCF, on the same structures, in def2-TZVPPD, which has core potentials beyond Kr and otherwise no relativity.", "thermal_terms": "An ideal gas at 1 bar, of rigid rotors with PBE0-D3(BJ)'s unscaled harmonic vibrations. The entropy of modes under about 100 cm⁻¹ is damped by Grimme's formula. Only one conformer counts, so entropies and free energies of floppy molecules are rough. All the methods share these terms, and the spin–orbit shift.", "charges_and_bond_orders": "Intrinsic charges and spin populations come from our DFT code's own form of intrinsic atomic orbitals, and bond orders are Wiberg–Mayer indices in similar orbitals.", "spin_orbit_coupling": "Only degenerate radicals' first-order lowering is counted, from their PBE0 orbitals, or for a free atom from our DFT code's built-in PBE atom."}, "check_against_measurements": "This reaction counts as unchecked, as the check had too few cases like it. On 30 measured transition metals' bond enthalpies (nearly all to F, Cl or methyl, and none of them to Zr or Hf), ωB97M-V is off by a mean of 18 kJ/mol (4.8%), and passes the marks that were set beforehand.", "check_of_the_search": "Of 139 random reactions that were searched again, with 2.5 times the effort and other random starts, 0 of 263 species and 2 of 32 saddles came out over 4 kJ/mol lower. The largest fall in a barrier was 41 kJ/mol (13%). The reaction enthalpies moved by a mean of 0.1 kJ/mol (0.04%). That leaves out 1 whose repeat hadn't ended.", "doubts": ["Some of these results are doubtful; see the notes after them."], "products_less_reactants": {"enthalpy_at_298_K_kJ_per_mol": {"ωB97M-V": 453.4, "PBE0-D3(BJ)": 453.0, "r²SCAN-D4": 472.1, "ωB97M(2)": 473.4, "CCSD(T)": 482.2, "ωB97M-V in PySCF": 447.7}, "agreement": "The 6 values agree on its sign. They span 34 kJ/mol, or 8% of ωB97M-V's.", "its_parts_kJ_per_mol": {"ωB97M-V electronic energy": 462.2, "spin–orbit shift": -0.7, "PBE0-D3(BJ) zero-point energy": -9.3, "heating to 298 K": 1.3}, "PBE0-D3(BJ)_entropy_at_298_K_J_per_mol_K": 190, "ωB97M-V_Gibbs_energy_at_1_bar_kJ_per_mol": {"298 K": 397, "500 K": 355, "700 K": 314}, "D3(BJ)_dispersion's_part_of_PBE0's_value_kJ_per_mol": 17.8}, "the_broken_bond_in_PBE0-D3(BJ)": {"ligand": "OSiMe3", "distances_Å": {"Ti–O": 1.807}, "bond_order": 0.91, "relaxed_force_constant_N_per_m": 362, "ligand's_intrinsic_charge_e": -0.42, "ligand's_Bader_charge_e": -0.61, "electronic_energy_to_part_the_unrelaxed_fragments_kJ_per_mol": 511, "their_relaxation_afterwards_kJ_per_mol": {"the rest": -44, "the ligand": -5}}, "ceilings_on_the_rate": {"method": "A rough ceiling, as no path was searched: the equilibrium constant, times the rate at which the two products would rejoin if every collision of hard spheres 5 Å across did so, and at most kT/h. A barrier to rejoining, a change of spin or the need to line up makes the real rate lower, perhaps by powers of ten. It's the forward rate alone, in the high-pressure limit, so a small molecule at a reactor's pressure can be far slower, and a surface far faster. The rates aren't checked against measurements, and an error of 10 kJ/mol changes one 8-fold at 300 °C. The methods share their entropies, whose error can be tenfold too, and isn't in the spread.", "200 °C": {"log10_of_the_rate_per_s": {"ωB97M-V": -30.1, "PBE0-D3(BJ)": -30.1, "r²SCAN-D4": -32.2, "ωB97M(2)": -32.3, "CCSD(T)": -33.3}, "spread_across_methods_in_powers_of_ten": 3.2, "in_ωB97M-V": {"set_by": "the products' parting", "ΔH_kJ_per_mol": 452, "log10_of_the_prefactor_of_exp(−ΔH/RT)_per_s": 19.7}}, "300 °C": {"log10_of_the_rate_per_s": {"ωB97M-V": -21.3, "PBE0-D3(BJ)": -21.3, "r²SCAN-D4": -23.0, "ωB97M(2)": -23.2, "CCSD(T)": -24.0}, "spread_across_methods_in_powers_of_ten": 2.7, "in_ωB97M-V": {"set_by": "the products' parting", "ΔH_kJ_per_mol": 450, "log10_of_the_prefactor_of_exp(−ΔH/RT)_per_s": 19.7}}, "400 °C": {"log10_of_the_rate_per_s": {"ωB97M-V": -15.2, "PBE0-D3(BJ)": -15.1, "r²SCAN-D4": -16.6, "ωB97M(2)": -16.7, "CCSD(T)": -17.4}, "spread_across_methods_in_powers_of_ten": 2.3, "in_ωB97M-V": {"set_by": "the products' parting", "ΔH_kJ_per_mol": 449, "log10_of_the_prefactor_of_exp(−ΔH/RT)_per_s": 19.7}}}, "species": [{"species": "Ti(OMe)3(OSiMe3)", "name": "trimethoxo(trimethylsiloxo)titanium", "formula": "C6H18O4SiTi", "spin": "singlet", "starts_relaxed": {"by the learned potential": 40, "by DFT, until clearly higher": 2}, "in_PBE0-D3(BJ)": {"bonds_to_the_centre": [{"ligand": "OMe", "count": 3, "distances_Å": {"Ti–O": 1.787}, "bond_order": 0.98, "relaxed_force_constant_N_per_m": 355, "ligand's_intrinsic_charge_e": -0.37}, {"ligand": "OSiMe3", "count": 1, "distances_Å": {"Ti–O": 1.807}, "bond_order": 0.91, "relaxed_force_constant_N_per_m": 362, "ligand's_intrinsic_charge_e": -0.42}], "angles_degrees": {"O–Ti–O": [108, 109, 110]}, "centre's_charge_e": {"intrinsic": 1.51, "Bader": 2.33}, "dipole_moment_D": 1.48, "highest_filled_level_eV": -7.64, "orbital_gap_eV": 6.98, "zero_point_energy_kJ_per_mol": 630.6, "entropy_at_298_K_J_per_mol_K": 646, "strongest_harmonic_infrared_bands_[cm⁻¹,km/mol]": [[643, 316], [979, 1190], [1171, 300], [1193, 855], [3008, 290]], "atoms_Å": "Ti 0.000 0.000 0.000; C 0.222 -0.488 -2.993; O 0.064 0.172 -1.778; H 0.353 -1.565 -2.847; H 1.098 -0.100 -3.521; H -0.658 -0.329 -3.624; C -0.062 -2.802 1.233; O 0.270 -1.706 0.446; H -1.059 -2.686 1.672; H 0.663 -2.922 2.044; H -0.055 -3.713 0.628; C -2.793 1.180 0.293; O -1.610 0.509 0.582; H -3.651 0.597 0.642; H -2.810 2.152 0.796; H -2.901 1.346 -0.784; C 2.130 1.511 3.452; Si 1.632 2.268 1.817; C 0.136 3.366 2.049; C 3.051 3.243 1.096; O 1.242 1.060 0.773; H 1.307 0.932 3.878; H 2.409 2.280 4.176; H 2.983 0.841 3.326; H -0.705 2.788 2.440; H 0.342 4.180 2.747; H -0.172 3.807 1.098; H 2.776 3.674 0.131; H 3.345 4.060 1.759; H 3.923 2.603 0.942"}}, {"species": "Ti(OMe)3", "name": "trimethoxotitanium", "formula": "C3H9O3Ti", "spin": "doublet", "⟨S²⟩_in_ωB97M-V": 0.752, "starts_relaxed": {"by the learned potential": 32, "by DFT, until clearly higher": 1}, "in_PBE0-D3(BJ)": {"bonds_to_the_centre": [{"ligand": "OMe", "count": 3, "distances_Å": {"Ti–O": 1.791}, "bond_order": 0.95, "relaxed_force_constant_N_per_m": 405, "ligand's_intrinsic_charge_e": -0.42}], "angles_degrees": {"O–Ti–O": [120]}, "centre's_charge_e": {"intrinsic": 1.25, "Bader": 1.92}, "centre's_intrinsic_spin_population": 1.07, "dipole_moment_D": 0.03, "highest_filled_level_eV": -5.28, "orbital_gap_eV": 4.35, "zero_point_energy_kJ_per_mol": 325.9, "entropy_at_298_K_J_per_mol_K": 468, "strongest_harmonic_infrared_bands_[cm⁻¹,km/mol]": [[206, 29], [620, 308], [1226, 1595], [3004, 346], [3072, 224]], "atoms_Å": "Ti 0.000 0.000 0.000; C -2.949 -1.004 0.613; O -1.660 -0.564 0.366; H -2.949 -1.786 1.380; H -3.402 -1.415 -0.295; H -3.578 -0.181 0.968; C 1.342 -0.716 -2.787; O 0.753 -0.405 -1.573; H 0.824 -1.552 -3.268; H 2.392 -0.996 -2.649; H 1.306 0.144 -3.464; C 1.593 1.722 2.140; O 0.903 0.973 1.202; H 1.479 2.792 1.937; H 2.661 1.483 2.119; H 1.217 1.525 3.150"}}, {"species": "OSiMe3", "name": "trimethylsiloxyl radical", "formula": "C3H9OSi", "smiles": "C[Si](C)(C)[O]", "spin": "doublet", "⟨S²⟩_in_ωB97M-V": 0.754}], "notes_on_the_results": {"doubts": ["ωB97M-V's reaction energy is 29 kJ/mol below CCSD(T)'s 491 (both electronic), so the main value is unsure."]}, "run_times": ["search over shapes, conformers and spins, with the learned potential OrbMol-v2, 3 runs (14 to 30 atoms): 21 to 294 s each on 4 vCPUs (AMD EPYC).", "PBE0-D3(BJ) relaxations and vibrations, in our DFT code (30 atoms): 489 s on 16 vCPUs (Intel Xeon).", "single points in four functionals, with PBE0's charges and bond orders, in our DFT code (30 atoms): 181 s on 16 vCPUs (AMD EPYC).", "PBE0-D3(BJ) relaxations and vibrations, in our DFT code (16 atoms): 177 s on 8 vCPUs (AMD EPYC).", "single points in four functionals, with PBE0's charges and bond orders, in our DFT code (16 atoms): 165 s on 8 vCPUs (AMD EPYC).", "PBE0-D3(BJ) relaxations and vibrations, in our DFT code (14 atoms): 65 s on 4 vCPUs (AMD EPYC).", "single points in four functionals, with PBE0's charges and bond orders, in our DFT code (14 atoms): 90 s on 4 vCPUs (AMD EPYC).", "CCSD(T) in a triple-zeta basis, and MP2 in a quadruple-zeta one, in our DFT code (30 atoms): 53 s on one H200.", "CCSD(T) in a triple-zeta basis, and MP2 in a quadruple-zeta one, in our DFT code, in which at least one calculation stopped for want of memory (16 atoms): 215 s on 16 vCPUs (AMD EPYC).", "CCSD(T) in a triple-zeta basis, and MP2 in a quadruple-zeta one, in our DFT code (16 atoms): 926 s on 32 vCPUs (AMD EPYC).", "CCSD(T) in a triple-zeta basis, and MP2 in a quadruple-zeta one, in our DFT code (14 atoms): 172 s on 16 vCPUs (AMD EPYC).", "PBE0-D3(BJ) single points of the two unrelaxed fragments, in our DFT code (16 atoms): 22 s on 8 vCPUs (AMD EPYC)."]}